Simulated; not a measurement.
{"material": "amorphous In₇₀Si₂₁Zn₉ oxide", "nominal_atomic_percent": {"In": 27.34, "O": 60.94, "Si": 8.2, "Zn": 3.52}, "how_its_cells_were_made": "The learned potential PET-MAD-S 1.6 cooled 6 melts of about 102 atoms (starting temperature 3000 to 3900 K) at 67 to 85 K/ps, with its pressure corrected to DFT's, to 45% of their starting temperature, and then to 300 K in a few ps. VASP, in r²SCAN+rVV10 without spin, then relaxed each glass's atoms and volume at 0 K. Springs kept the hot anions from pairing. So fast a quench leaves more disorder than a real glass has, and the composition may really crystallise or unmix.", "cell": "Number 5 of 6. One cell's values scatter about the glass's.", "atoms_in_the_cell": {"In": 28, "O": 62, "Si": 8, "Zn": 4}, "structure": {"method": "A learned potential's quench, last relaxed in r²SCAN+rVV10 by our DFT code.", "cubic_cell_side_angstrom": 10.966, "positions_angstrom": {"In": [[6.11, 2.41, 9.7], [3.06, 3.3, 9.5], [10.34, 0.14, 9.98], [3.37, 10.3, 6.53], [6.63, 10.22, 4.67], [9.2, 1.62, 4.21], [10.34, 6.44, 1.54], [3.45, 6.47, 6.04], [3.06, 1.09, 3.9], [1.28, 8.32, 8.03], [8.54, 2.53, 7.6], [8.54, 3.13, 0.95], [9.72, 9.3, 2.58], [7.63, 8.59, 10.5], [0.38, 5.08, 6.91], [1.71, 8.84, 0.78], [5.23, 2.51, 1.71], [2.03, 3.85, 1.94], [1.07, 8.24, 4.71], [5.58, 7.85, 8.07], [3.88, 3.08, 6.38], [7.68, 5.27, 9.68], [8.5, 7.23, 4.97], [10.1, 10.27, 6.49], [0.83, 1.92, 7.09], [10.74, 3.76, 9.97], [4.95, 5.8, 0.4], [5.22, 5.17, 3.65]], "O": [[1.57, 1.97, 2.73], [10.04, 0.88, 8.01], [6.58, 9.56, 8.73], [10.07, 8.7, 7.95], [9.39, 3.31, 2.95], [4.45, 0.75, 2.42], [7.0, 1.8, 0.81], [4.72, 3.2, 8.29], [3.65, 10.79, 8.5], [8.2, 3.15, 9.6], [10.69, 4.07, 5.15], [10.27, 2.01, 0.2], [3.37, 5.51, 10.06], [1.31, 6.57, 0.67], [1.3, 9.62, 6.39], [10.42, 3.48, 7.93], [2.26, 7.83, 9.77], [3.73, 8.23, 7.16], [7.83, 8.81, 3.65], [10.04, 8.82, 4.88], [3.02, 7.44, 4.16], [7.57, 4.77, 7.59], [5.24, 8.86, 3.91], [8.87, 7.9, 1.2], [8.74, 7.02, 9.3], [7.97, 10.5, 6.43], [7.92, 2.54, 5.6], [2.86, 10.6, 0.04], [4.91, 1.79, 4.97], [8.53, 10.42, 10.55], [3.61, 4.74, 4.93], [0.49, 4.93, 2.7], [2.87, 9.98, 4.26], [1.41, 6.83, 6.39], [2.07, 3.74, 7.34], [5.89, 3.75, 5.84], [10.72, 1.0, 5.41], [6.81, 5.94, 5.06], [0.17, 10.22, 0.91], [4.03, 4.32, 1.95], [6.34, 3.42, 3.34], [0.51, 8.13, 2.64], [3.5, 8.78, 1.89], [6.88, 1.19, 8.14], [6.37, 4.33, 0.06], [9.36, 0.39, 2.51], [7.08, 1.08, 3.87], [7.61, 7.78, 6.98], [1.59, 3.83, 10.91], [0.78, 5.73, 9.08], [1.09, 10.15, 9.18], [4.36, 2.19, 10.8], [6.14, 7.03, 9.99], [9.68, 6.4, 6.71], [5.67, 6.53, 2.17], [2.59, 1.32, 5.99], [9.43, 4.93, 0.26], [5.51, 10.38, 6.46], [1.78, 1.58, 9.18], [5.23, 5.96, 7.16], [9.39, 5.94, 3.55], [6.34, 9.62, 1.03]], "Si": [[10.22, 4.53, 3.71], [6.48, 5.14, 6.47], [1.9, 6.26, 10.14], [6.43, 2.47, 4.73], [2.44, 0.09, 9.49], [6.75, 10.66, 7.53], [3.7, 8.77, 3.5], [9.02, 7.46, 7.76]], "Zn": [[6.49, 8.2, 2.37], [4.52, 10.39, 1.01], [0.23, 1.05, 1.71], [7.73, 0.09, 1.23]]}}, "density": {"method": "The volume that VASP's r²SCAN+rVV10 gave after the learned potential's quench.", "known_error": "It was 4% from the measured density (root mean square) in 45 oxide glasses and dense films.", "g_per_cm3": 5.91}, "thermal_conductivity": {"method": "Calculated by the harmonic theory of Allen and Feldman, in r²SCAN+rVV10 without spin, by our plane-wave PAW DFT code. That relaxed the cell's atoms again at its volume, to 0.003 eV/Å, and found its force constants by perturbation theory, at 500 eV and Γ. They were interpolated to 4×4×4 wavevectors, with the long-ranged forces of the Born charges. A mode's diffusivity sums its couplings to the others by the heat flux, and we gave that sum's delta function a Gaussian's standard deviation of 1.1 meV, which is four spacings of the lower half of the modes. The modes have Bose–Einstein statistics, and the structure is frozen at every temperature. Anharmonicity, the long free paths of sound waves, any electrons' heat and a film's interfaces are left out.", "known_error": "It usually reads low, and it failed its check on films. For about 55 bulk oxide glasses at room temperature, it gave a median 0.8 of the measured value, and 0.65 to 1.1 for eight in ten. About a quarter of those were measured as diffusivities, which we multiplied by our own heat capacities. For 19 oxide and nitride films the median was 0.8 too, but that range was 0.5 to 1.6, and it predicted the changes between one laboratory's films no better than assuming none. In–Zn and In–Ga–Zn oxides read 0.45 to 0.75, and no oxide of Hf or Zr could be checked. Other temperatures are nearly unchecked, and the cold values can be much lower still, as Si₃N₄'s was at 100 K.", "at_300_k_w_per_m_k": 0.701, "along_x_y_and_z_at_300_k_w_per_m_k": [0.7, 0.708, 0.696], "by_temperature_w_per_m_k": {"100 K": 0.405, "150 K": 0.524, "200 K": 0.606, "250 K": 0.662, "300 K": 0.701, "400 K": 0.749, "500 K": 0.776, "600 K": 0.792}}, "dielectric_response": {"method": "Perturbation theory in r²SCAN+rVV10 by our DFT code, on a shifted 2×2×2 mesh, with the ions' part from the harmonic modes at Γ. One soft mode can dominate that part in a cell.", "known_error": "These weren't themselves checked against measurements. In 356 oxide cells both constants were a median 2% above those of a method in VASP, whose static constant erred by about 25% against measured oxides. That one was 1.6 to 1.8 times too high for five of nine films with much La or Zr, and only 0.4 to 0.6 of the four highest measured constants, those of Nb₂O₅, SrTa₂O₆, LaLuO₃ and a bismuth borate.", "electronic_dielectric_constant": 3.9, "static_dielectric_constant": 12.0, "mean_born_charges_e": {"In": 3.24, "O": -2.02, "Si": 3.28, "Zn": 2.14}}, "run_times": ["r²SCAN+rVV10 relaxation, perturbation theory with a field and Allen–Feldman sums in our DFT code (102 atoms): 601 s on 16 vCPUs (AMD EPYC)."]}